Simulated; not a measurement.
{"formula": "Li2MgVO4", "space_group": "P2/m", "property": "effective masses", "method": {"name": "r²SCAN+U without spin–orbit coupling or phonons, as the bare bands' conductivity masses, averaged over each edge's carriers at 300 K", "program": "The DFT code and BoltzTraP2 26.3.1"}, "notes": ["A carrier's mass is the harmonic mean over directions.", "The distance to the next band is the least at one k-point, among the states within 0.1 eV of the edge.", "The moments are held in their order, which a real crystal may have lost at 300 K. Another order, even of nearly the same energy, can halve or double a heavy mass.", "Values are capped at 50 mₑ. A heavier mass is only rough, and the interpolation's noise can make it far too light.", "These masses can depend strongly on the U, and with the same U two codes differed by a quarter in one of our tests. Real carriers in such a crystal may hop as small polarons, which are left out.", "The remaining notes are on the crystal's structure and ground state.", "r²SCAN+U can choose the wrong magnetic order, or give one to a crystal that really has none.", "A U can give moments to a compound with one d electron that really has none, as it does the metal SrVO₃, and VO₂, whose ions really pair."], "caution": "Some of these results are doubtful; see the notes after them.", "values": {"electron_mass_mₑ": 5.4, "electron_masses_by_direction_mₑ": {"at 12° from [10−1]": 3.0, "at 12° from [101]": 7.3, "along b": 11}, "electron_density_of_states_mass_mₑ": 6.6, "effective_density_of_conduction_states_at_300_K_per_cm3": 4.2e+20, "distance_to_the_next_conduction_band_of_its_spin_eV": 0.09, "hole_mass_mₑ": 4.7, "hole_masses_by_direction_mₑ": {"along b": 1.6, "at 5° from [101]": 46, "at 5° from [10−1]": "over 50"}, "hole_density_of_states_mass_mₑ": 16, "effective_density_of_valence_states_at_300_K_per_cm3": 1.5e+21, "distance_to_the_next_valence_band_of_its_spin_eV": 1.34}, "structure": {"cell": {"a": 5.032, "b": 2.938, "c": 5.027, "beta": 108.44}, "sites": [["Li", "1a", 0, 0, 0], ["Li", "1e", 0.5, 0.5, 0], ["Mg", "1f", 0, 0.5, 0.5], ["V", "1g", 0.5, 0, 0.5], ["O", "2m", 0.2643, 0, 0.7194], ["O", "2n", 0.2662, 0.5, 0.2676]], "relaxed_in": "r²SCAN+U (U = 1 eV on V)", "starting_structure": "a calculated one from the Alexandria database"}, "ground_state": {"method": "r²SCAN+U", "program": "dft", "energy_above_hull_meV_per_atom": 43, "magnetic_order": "antiferromagnetic"}, "notes_on_the_results": {"notes": ["Holes: 1.63 mₑ along b, 46.5 at 5° from [101] and 170 at 5° from [10−1], with a harmonic mean of 4.69. Their density-of-states mass, with all bands and valleys, is 15.5 mₑ. At the edge's own wavevector, the next band of its spin lies 1.86 eV lower. Among the states within 0.1 eV of the edge, that vertical distance falls to about 1.34 eV.", "The gap of these bands, 1.44 eV, is well under HSE06's, 3.05, but HSE06 can overstate the gaps of such compounds, so either may be the nearer.", "The magnetic cell is twice as large as the crystal's primitive cell. That folds the bands, so the next band can be the same one, brought from another wavevector."], "on_the_method": {"known_error": "We have no test on magnets or on bands as narrow as its electrons' and holes', whose masses depend strongly on the functional and the U, and whose real carriers often hop as small polarons."}}, "run_times": {"this_property": ["r²SCAN+U single point with band energies, 4 runs (16 atoms, 270 k-points, spin-polarised): from 22 s (bands at 112 k-points) to 55 s (bands at 320 k-points) on 16 vCPUs (Intel Xeon), summing to 2.4 min.", "BoltzTraP2, band interpolation and Boltzmann transport (16 atoms, 6 bands, 367 irreducible k-points): 6 s on 4 vCPUs (AMD EPYC).", "Together these used 38 vCPU-minutes."]}}